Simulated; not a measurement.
{"formula": "CaSeF6", "space_group": "R-3", "property": "effective masses", "method": {"name": "r²SCAN without spin–orbit coupling or phonons, as the bare bands' conductivity masses, averaged over each edge's carriers at 300 K", "program": "The DFT code and BoltzTraP2 26.3.1", "known_error": "We have no test on bands as narrow as its holes', whose masses depend strongly on the functional, and whose real carriers often hop as small polarons, while in our tests the electrons' masses of 12 semiconductors were 8% off HSE06's."}, "notes": ["A carrier's mass is the harmonic mean over directions.", "The distance to the next band is the least at one k-point, among the states within 0.1 eV of the edge.", "Coordinates of k are in the reciprocal axes of the conventional cell.", "The remaining notes are on the crystal's structure and ground state.", "The gap of a halide in r²SCAN is typically 25 to 35% too narrow, by our tests."], "structure": {"cell": {"a": 5.38, "c": 14.779}, "sites": [["Ca", "3a", 0, 0, 0], ["Se", "3b", 0, 0, 0.5], ["F", "18f", 0.03, 0.385, 0.2432]], "relaxed_in": "r²SCAN", "starting_structure": "a calculated one, made by putting other elements into a structure from the Materials Project or the Crystallography Open Database and relaxing it with the learned potential PET-OMat"}, "values": {"electron_mass_mₑ": 2.4, "electron_masses_by_direction_mₑ": {"in the ab plane": 2.5, "along c": 2.2}, "electron_density_of_states_mass_mₑ": 4.9, "effective_density_of_conduction_states_at_300_K_per_cm3": 2.7e+20, "conduction_bottom_at": "zone-boundary point k = (0.5, 0, 0.5)", "distance_to_the_next_conduction_band_eV": 0.11, "hole_mass_mₑ": 3.7, "hole_masses_by_direction_mₑ": {"in the ab plane": 4.0, "along c": 3.1}, "hole_density_of_states_mass_mₑ": 4.1, "effective_density_of_valence_states_at_300_K_per_cm3": 2.1e+20, "valence_top_at": "zone-boundary point k = (0, 0, 1.5)", "distance_to_the_next_valence_band_eV": 2.18}, "ground_state": {"method": "r²SCAN", "program": "dft", "energy_above_hull_meV_per_atom": 114, "magnetic_order": "none"}, "run_times": {"this_property": ["r²SCAN single point with band energies (8 atoms, 98 k-points, bands at 74 k-points): 9 s on 4 vCPUs (AMD EPYC).", "r²SCAN single point with band energies, 4 runs (8 atoms, 98 k-points): from 9 s (bands at 282 k-points) to 12 s (bands at 320 k-points) on 16 vCPUs, summing to 41 s.", "BoltzTraP2, band interpolation and Boltzmann transport (8 atoms, 4 bands, 573 irreducible k-points): 9 s on 4 vCPUs (AMD EPYC).", "Together these used 12 vCPU-minutes."]}}